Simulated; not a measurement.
{"formula": "Cs3NaNp2Te6", "space_group": "C2/m", "property": "magnetic ordering temperature, exchange couplings and magnons", "method": {"name": "r²SCAN linear response, with a classical Monte Carlo", "program": "The DFT code and UppASD 6.0.2", "known_error": "Our tests had too few crystals with such spins to give its error."}, "notes": ["These values belong to the calculated collinear order, which may well not be the real one, and another order would have others.", "The spins are turned slightly, with all the electrons free to relax, and the energy is mapped on E = −Σ J e·e over pairs of unit vectors, so a positive J favours parallel spins.", "The response is on a k-mesh of 36 points, with 252 empty bands and a smearing of 0.05 eV.", "The Curie–Weiss temperature is much rougher than an ordering temperature, and can have the wrong sign where couplings compete.", "With the same couplings, quantum spins S would have mean-field and Curie–Weiss temperatures (S + 1)/S times as large as these classical ones.", "The remaining notes are on the crystal's structure and ground state.", "A partly filled 5f shell has several states in r²SCAN, and a calculation can end in one that is up to 0.1 eV per atom above the lowest, with another gap and another ranking of the magnetic orders.", "The ground state's moments on neptunium are the spins alone, without the orbital moments that spin–orbit coupling brings. The real moments on neptunium, and their order, may be quite different, or they may vanish.", "With moments on an open 5f shell, the gap in r²SCAN+rVV10 was typically one to two thirds of HSE06's in our tests, both without spin–orbit coupling, which may narrow them.", "With spin–orbit coupling a gap in r²SCAN+rVV10 is usually too narrow, so it needn't be nearer the real one than the gap without.", "r²SCAN+rVV10 can choose the wrong magnetic order, or give one to a crystal that really has none."], "caution": "Some of these results are doubtful; see the notes after them.", "structure": {"cell": {"a": 7.955, "b": 13.758, "c": 9.175, "beta": 106.55}, "sites": [["Cs", "2a", 0, 0, 0], ["Cs", "4g", 0, 0.3451, 0], ["Na", "2d", 0, 0.5, 0.5], ["Np", "4h", 0, 0.1679, 0.5], ["Te", "4i", 0.2092, 0, 0.6863], ["Te", "8j", 0.2424, 0.3222, 0.6942]], "relaxed_in": "r²SCAN+rVV10", "starting_structure": "a calculated one from the Alexandria database"}, "values": {"neel_temperature_K": null}, "ground_state": {"method": "r²SCAN+rVV10", "program": "dft", "energy_above_hull_meV_per_atom": 17, "magnetic_order": "antiferromagnetic"}, "notes_on_the_results": {"notes": ["Because of the f moments of Np, none of the figures below is given as a value.", "In this calculation it is an insulator. Its spins are Np 3.05 μB, with what they induce around them. Spin–orbit coupling is left out, and the functional describes the f moments of Np badly, so what follows may be far from the truth.", "The chief couplings in meV, each with the first atom's number of such neighbours and how their spins lie: Np–Np −1.66 (1 at 4.57 Å, opposed), −1.05 (1 at 4.57 Å, parallel), −2.55 (1 at 4.62 Å, opposed), −0.02 to +0.03 (6 at 7.95 Å, 67% opposed).", "All of one atom's couplings add up to: Np +3.13 meV. In such a sum each counts as positive where it favours this order. The model fades them out between 7 and 14 Å, and each sum is of the faded ones, though the chief couplings are given whole. Pairs that the crystal's symmetry relates have different couplings in this order, which no Heisenberg model on a rigid lattice would give. The couplings are therefore averaged, and then add up to: Np +2.47 meV. In the model, parallel spins lie 3.9 meV per spin above this order, with the structure held.", "Cooled in UppASD, the model ends in another collinear order, 1.5 meV per spin below this order. That gain is 54.4% of the cooled state's energy. In that state the Np–Np pairs at 4.57 Å that are parallel in this order have a mean cosine of −1.00, and the Np–Np pairs at 9.20 Å that are parallel in this order have a mean cosine of −1.00. That is for the averaged couplings. With those that were calculated, a small turn lowers this order's energy markedly, so a canted state or another order may lie lower.", "In a classical Monte Carlo (UppASD) the cooled state orders at 7.2 K, against 21 K in mean field. That state isn't the collinear order that was calculated. Couplings from small turns may not hold so far from the calculated order, so they suggest only that turning some spins would lower it. In one direction its order has next to no stiffness, since its layers or chains are hardly coupled or since couplings cancel, and a lone layer or chain of such spins never quite orders. So the Monte Carlo's figure is only an estimate: the temperature at which the order spreads across the finite sample that was simulated, or across one of its layers. Whether and where the real crystal orders would depend on its anisotropy and on quantum fluctuations, which are left out. The Curie–Weiss temperature is −21 K for these classical spins.", "In our tests this response put near neighbours' couplings up to about 4 meV too far in favour of the order that it started from. With couplings as weak as these, that can decide whether the order is stable, and raise its temperature and its magnons' energies and speeds.", "The remaining notes are on the crystal's structure and ground state.", "The ground state's band edges weren't searched for again with spin–orbit coupling, so its gap with that may be too wide."]}, "run_times": {"this_property": ["r²SCAN single point (24 atoms, 18 k-points, spin-polarised, light settings): 5.0 min on 16 vCPUs (Intel Xeon).", "r²SCAN single point with exchange couplings (24 atoms, 36 k-points, spin-polarised): 22 min on 32 vCPUs (Intel Xeon).", "UppASD, classical Heisenberg Monte Carlo temperature scan with the model's ground state (4 spins and 104 couplings per cell, supercells of some thousands of spins): 56 s on 16 vCPUs (AMD EPYC).", "Together these used 13 vCPU-hours."]}}